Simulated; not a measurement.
{"title": "the first reaction of H₂O₂ near the Si–H end group's bond of (*Si)(*SiH)₂SiH, on Si(110), with one H on each top Si atom", "sort": "an etchant's first reaction at a bond", "process": "chemical etching, by neutral molecules or atoms in a vacuum, with no ions, light or solvent", "equation": "the surface + H₂O₂(g) → H₂O (near the surface, with no covalent bond to it) + O (on the site's own Si49 and its neighbour H73), with the surface's Si49–H73 (the named bond) parted", "notation": "A star marks an atom that is bound to the rest of the solid, a dot a dangling bond, and (g) one molecule or atom in the gas.", "surface": "Si(110), with one H on each top Si atom.", "molecules": ["H₂O₂, hydrogen peroxide"], "method": {"slab": "The slab was cut from the bulk crystal, with 5 atomic layers and an H-capped back. The lowest layer and its H are held. For this record DFT relaxed all but the 24 held atoms of the slab's 84 (Si₆₀H₂₄), in a periodic cell of 11.53 by 10.87 Å at 90° (1.25 nm²) that is 27.5 Å high. The cell's sides and the held atoms' places were set beforehand, with our DFT code, another plane-wave PAW code.", "dft": "Plane-wave PAW DFT in VASP 6.6.1, with a cutoff of 500 eV, a 2×2 mesh of k-points shifted from Γ by 0.5 and 0.5 of a step, Gaussian smearing of 0.01 eV and a dipole correction. Each gas is one molecule in a box, at the same cutoff. The PAW datasets are VASP's H_GW, O_GW_new and Si, whose projectors are applied in real space on slabs. Structures were converged on r²SCAN+rVV10's own forces, to 0.03 eV/Å unless a doubt says otherwise, by our optimiser, in which a learned potential only chooses the next point. Each energy is then a single point from a fresh start, with its total moment held at a whole number. Where a closed shell on a slab had orbitals that polarise easily, or a narrow gap, a start with opposed moments was tried too, and a triplet if that won, if the gap was narrow or, in r²SCAN+rVV10, if one atom had filled and empty levels close together. A molecule with a small gap was tried at other total moments. Other methods began from r²SCAN+rVV10's moments, and on a slab kept an open shell's total. The lowest state is given, and that search can miss a lower one. The values in HSE06-D3(BJ), rev-vdW-DF2 and RPBE are such single points on r²SCAN+rVV10's structures, and not those methods' own minima or saddles. RPBE has no dispersion term, so can put a state that dispersion binds, as it does a large adsorbed molecule, far too high. Short launches in RPBE start each run, seed its spins, and print the charges of r²SCAN+rVV10's orbitals, which they then hold still. Their energies and forces, of which VASP can warn, aren't used. HSE06's exact exchange is on VASP's coarser grid (PRECFOCK = Fast), which by an estimate puts about 1% of such cases off by 0.02 to 0.05 eV, or over 10% of a small value.", "search": "Paths were searched with the potential PET-MAD (PET-MAD-S 1.6, learned from r²SCAN without spin), with D3(BJ) added. From 3 choices of reacting atoms it relaxed 123 poses with the bonds half made, tried to climb from 24 of them to saddles, and drove the bonds from 10 other starts, and found 28 paths, repeats included. The choices were of these sorts: end on; side on. 6 of the lowest paths were then tried in DFT. The record gives one that runs downhill from the gas if there is one, and otherwise the lowest, preferring those without side reactions. Each saddle has a negative curvature in DFT, and was followed down on both sides. A lower path, or another reaction altogether, may exist. Any barrier between the gas and the path's start wasn't searched for in DFT. Beside those counts, a second search from 40 new starts, with another learned potential, offered DFT no further path. Paths that begin after some other reaction were refused.", "clusters": "A value “on a cluster” is the slab's in HSE06-D3(BJ), plus the named method's less HSE06-D3(BJ)'s on H12O2Si4, which is cut from each structure around the reacting atoms, with H on its 7 cut bonds. A gas is its own cluster. Those runs are PySCF's, all-electron and scalar-relativistic (X2C), with density fitting and no counterpoise correction. The functionals are in x2c-TZVPPall with added diffuse functions, and the VV10 and rVV10 terms are evaluated on densities that were converged without them. CCSD(T) is on restricted Hartree–Fock orbitals in x2c-TZVPPall, with a frozen core, and without the empty natural orbitals that MP2 and HSE06 hardly fill. MP2 adds those orbitals and the step to x2c-QZVPPall with diffuse functions, without extrapolating. Whatever the cluster leaves out, such as most of a molecule's binding by dispersion, stays the hybrid's. As a test of the cut, the change from r²SCAN+rVV10 to HSE06-D3(BJ) in the reaction energy differs by 0.05 eV between cluster and slab, or 1% of that value. In six steps of deposition, ωB97M-V's values on a cluster lay a mean 0.07 eV (6%) from its values on the whole slab in our DFT code, mostly binding more, and 0.19 eV (25%) for one adsorption.", "zero_point_terms": "They are harmonic, from the vibrations of 6 atoms at and around the reacting bonds, with all the others held. DFT's are from central differences of 0.03 Å, which soften the turning of an X–H, so that a free H₂'s or HF's reads up to about 200i cm⁻¹. "}, "known_errors": ["Where 17 saddles from the same search were set against experiments, mostly for small molecules on silicon and metals, r²SCAN+rVV10's energy from the gas was off by 0.38 eV on average (70% of their mean size), and too low in 16. Against seven measured activation energies of eliminations from silanes, halodisilanes and germanes in the gas, r²SCAN+rVV10 with zero-point terms was off by 0.18 eV on average (8%), and missed our mark on the changes between like reactions (0.28 eV off, or about 100% of their mean size). On those molecules ωB97M-V (7%) and CCSD(T) (5%) met our marks. The highest step of one atom's removal didn't predict the measured activation energies of eight whole etches of Si and SiO₂, and missed our mark. Three of those, all by halogens or their atoms, had a stage for which no path to a stable product was found, and the other five were off by 0.8 eV on average (about 80%). These checks, and any counts of repeated searches, are from calculations in our DFT code, another code. The quickest 26 of 28 steps that were searched afresh in both codes had the same sort of outcome, though in one a search found only a part of the path. Their r²SCAN+rVV10 barriers and other energies differed by a mean 0.018 eV (under 2%), and by at most 0.05 eV but for two reaction energies (0.13 and 0.28 eV), whose searches probably found different products. The other 2 weren't compared.", "In a random 44 steps with a whole barrier, a harder search from another seed moved that by a mean 0.04 eV (3%), and lowered no highest saddle by over 0.05 eV, but in two it found only a barrier 0.3 or 0.5 eV (5 or 48%) higher. Of eight with a partial or stray path, it lowered one by 1.05 eV (75% of those barriers' mean). Of 11 with no barrier, it gave a saddle in one. ", "Energies are electronic ones, extrapolated to no smearing, with no zero-point, thermal or entropy terms and no spin–orbit coupling. They hold for this slab and coverage, and the slab's size wasn't varied for this case.", "Only this bond was searched, so the etchant may react more easily at another. "], "doubts": ["Some of these results are doubtful; see the notes after them."], "reacting_bonds": {"mechanism_searched": "A search for the cleavage of just this bond found no path from the whole etchant and surface. So this one asked only for one O–O bond's parting beside it, and the equation tells what followed.", "how_the_search_began": "end on", "bonds_to_break": ["O85–O86"], "pairs_that_the_search_drew_together": ["H73–O85"]}, "outcome": "One saddle was found on the path.", "values": [{"quantity": "barrier", "definition": "The energy of the saddle less that of the path's start.", "eV": {"r²SCAN+rVV10": 0.79, "CCSD(T) on a cluster": null, "HSE06-D3(BJ)": 1.2, "rev-vdW-DF2": 0.64, "RPBE": 0.82, "ωB97M-V on a cluster": null}, "agreement": "The slab's 3 methods with dispersion span 0.56 eV, or 71% of r²SCAN+rVV10's value.", "zero_point_term_to_add_eV": {"r²SCAN+rVV10": -0.1}}, {"quantity": "saddle's energy from the gas", "definition": "The energy of the saddle less that of the reactants apart. It's negative where the saddle lies below the gas's level.", "eV": {"r²SCAN+rVV10": 0.57, "CCSD(T) on a cluster": null, "HSE06-D3(BJ)": 1.02, "rev-vdW-DF2": 0.43, "RPBE": 0.9, "ωB97M-V on a cluster": null}, "agreement": "The slab's 3 methods with dispersion agree on the sign, and span 0.59 eV, or 104% of r²SCAN+rVV10's value. RPBE, without dispersion, has the same sign as r²SCAN+rVV10.", "zero_point_term_to_add_eV": {"r²SCAN+rVV10": -0.09}}, {"quantity": "reverse barrier", "definition": "The energy of the saddle less that of the path's end.", "eV": {"r²SCAN+rVV10": 5.06, "CCSD(T) on a cluster": null, "HSE06-D3(BJ)": 5.45, "rev-vdW-DF2": 4.67, "RPBE": 4.72, "ωB97M-V on a cluster": null}, "agreement": "The slab's 3 methods with dispersion span 0.78 eV, or 15% of r²SCAN+rVV10's value.", "zero_point_term_to_add_eV": {"r²SCAN+rVV10": -0.18}}, {"quantity": "largest rise", "definition": "Each method's own largest rise from one state to a later one, between the reactants and the products, among the states that it calculated. In r²SCAN+rVV10 it's from the path's start to the saddle.", "eV": {"r²SCAN+rVV10": 0.79, "CCSD(T) on a cluster": null, "HSE06-D3(BJ)": 1.2, "rev-vdW-DF2": 0.64, "RPBE": 0.9, "ωB97M-V on a cluster": null}, "agreement": "The slab's 3 methods with dispersion span 0.56 eV, or 71% of r²SCAN+rVV10's value.", "zero_point_term_to_add_eV": {"r²SCAN+rVV10": -0.1}}, {"quantity": "adsorption energy", "definition": "The energy of the path's start less that of the reactants apart. It's negative where the gas binds, before it reacts. Only places near the reacting sites were searched.", "eV": {"r²SCAN+rVV10": -0.22, "CCSD(T) on a cluster": -0.17, "HSE06-D3(BJ)": -0.18, "rev-vdW-DF2": -0.2, "RPBE": 0.08, "ωB97M-V on a cluster": -0.17}, "agreement": "The slab's 3 methods with dispersion agree on the sign, and span 0.04 eV, or 18% of r²SCAN+rVV10's value. RPBE, without dispersion, has the opposite sign to r²SCAN+rVV10.", "zero_point_term_to_add_eV": {"r²SCAN+rVV10": 0.01}}, {"quantity": "reaction energy", "definition": "The energy of the path's end less that of the reactants apart. It's negative where the step releases energy. The product is the minimum in which this path ends, and may not be the lowest.", "eV": {"r²SCAN+rVV10": -4.49, "CCSD(T) on a cluster": -4.51, "HSE06-D3(BJ)": -4.43, "rev-vdW-DF2": -4.24, "RPBE": -3.82, "ωB97M-V on a cluster": -4.48}, "agreement": "The slab's 3 methods with dispersion agree on the sign, and span 0.25 eV, or 6% of r²SCAN+rVV10's value. RPBE, without dispersion, has the same sign as r²SCAN+rVV10.", "zero_point_term_to_add_eV": {"r²SCAN+rVV10": 0.09}}], "rate_constants": {"about": "log₁₀ of rates in s⁻¹ over one saddle at one site, by harmonic transition-state theory. Each takes its method's energies, and r²SCAN+rVV10's quantum vibrations of the atoms that the zero-point terms cover, with those under 50 cm⁻¹ raised to that. The spread is that of the methods with dispersion. It isn't the whole error, since tunnelling, other paths, anharmonic motion and the other atoms' entropy are left out. None is given where a barrier is too low for the theory, or from a molecule that the method binds by under 3kT. They haven't been checked against measurements, and aren't rates of growth or etching.", "tables": [{"of": "From the gas over the saddle. It's for a free site and an ideal gas at 1 Torr, and holds while adsorbed molecules mostly desorb again. None is given where they would mostly fill the site.", "rates": [{"celsius": 25, "log10_per_second": {"r²SCAN+rVV10": -5.9, "HSE06-D3(BJ)": -13.4, "rev-vdW-DF2": -3.5, "RPBE": -11.4}, "spread_in_decades": 9.9}, {"celsius": 250, "log10_per_second": {"r²SCAN+rVV10": -2.0, "HSE06-D3(BJ)": -6.3, "rev-vdW-DF2": -0.6, "RPBE": -5.1}, "spread_in_decades": 5.7}, {"celsius": 600, "log10_per_second": {"r²SCAN+rVV10": 0.4, "HSE06-D3(BJ)": -2.2, "rev-vdW-DF2": 1.2, "RPBE": -1.5}, "spread_in_decades": 3.4}]}, {"of": "From the path's start over the saddle. The molecule can desorb instead, so this doesn't rank gases by how readily they react.", "rates": [{"celsius": 25, "log10_per_second": {"r²SCAN+rVV10": 0.0, "HSE06-D3(BJ)": -6.9, "rev-vdW-DF2": 2.6, "RPBE": null}, "spread_in_decades": 9.5}, {"celsius": 250, "log10_per_second": {"r²SCAN+rVV10": 5.1, "HSE06-D3(BJ)": 1.1, "rev-vdW-DF2": 6.6, "RPBE": null}, "spread_in_decades": 5.5}]}, {"of": "Backwards from the path's end over the saddle.", "rates": [{"celsius": 25, "log10_per_second": {"r²SCAN+rVV10": -70.1, "HSE06-D3(BJ)": -76.6, "rev-vdW-DF2": -63.5, "RPBE": -64.4}, "spread_in_decades": 13.1}, {"celsius": 250, "log10_per_second": {"r²SCAN+rVV10": -34.6, "HSE06-D3(BJ)": -38.3, "rev-vdW-DF2": -30.8, "RPBE": -31.3}, "spread_in_decades": 7.5}, {"celsius": 600, "log10_per_second": {"r²SCAN+rVV10": -15.7, "HSE06-D3(BJ)": -17.9, "rev-vdW-DF2": -13.4, "RPBE": -13.7}, "spread_in_decades": 4.5}]}]}, "notes": ["CCSD(T) on a cluster gave no energy for the saddle. A closed shell or a doublet on the cluster can't stand for the slab's spin.", "ωB97M-V on a cluster gave no energy for the saddle. A closed shell or a doublet on the cluster can't stand for the slab's spin."], "states": {"about": "All of these are r²SCAN+rVV10's, unless a key names another method. An atom's number is its place in the cell, and a bonded neighbour is any atom within about 1.3 times the sum of the covalent radii, which at a saddle can be a mere contact. Energies count from the surface before the step, with any arriving gas far away. An imaginary wavenumber is from DFT's curvature along a direction that the optimiser's model gave, so its size is roughly a lower limit. Stiff vibrations are the harmonic ones above 1300 cm⁻¹, of the atoms around the reacting bonds alone. A slab's gap and edges are those of the whole thin slab at its k-points, surface states and underside included, so they aren't the material's own. Those points omit Γ, so they can overstate even the slab's gap, and serve only to compare states. Where a molecule has no bound empty level, its LUMO is a state of its box. The dipole is the whole cell's, and is positive where its positive end is on top. Bader's charges are left out where their basins were doubtful, and on a slab with covalent bonds between like atoms, where their signs can mislead. Hirshfeld's are on another scale, and are usually several times smaller. ", "in_order": [{"state": "the surface before the step", "is": "a minimum", "stiff_vibrations_per_cm": [2147], "bonded_neighbours_Å": {"H73": "Si49 1.49"}, "hirshfeld_charges_e": {"H73": -0.07}, "gap_eV": {"r²SCAN+rVV10": 2.07, "HSE06-D3(BJ)": 2.51}, "band_edges_from_the_vacuum_eV": {"r²SCAN+rVV10": {"highest_filled": -5.31, "lowest_empty": -3.23}, "HSE06-D3(BJ)": {"highest_filled": -5.54, "lowest_empty": -3.03}}, "dipole_e_Å": 0.0}, {"state": "the arriving gas", "is": "a molecule of H₂O₂", "lengths_Å": {"O85–O86": 1.45}, "stiff_vibrations_per_cm": [1326, 1430, 3721, 3733], "bonded_neighbours_Å": {"O85": "H87 0.97, O86 1.45", "O86": "H88 0.97, O85 1.45"}, "hirshfeld_charges_e": {"O85": -0.16, "O86": -0.16}, "homo_lumo_gap_eV": {"r²SCAN+rVV10": 5.91, "HSE06-D3(BJ)": 7.35}}, {"state": "the path's start", "is": "a minimum", "energy_eV": -0.22, "lengths_Å": {"O85–O86": 1.45, "H73–O85": 2.88}, "stiff_vibrations_per_cm": [1329, 1416, 2135, 3639, 3710], "bonded_neighbours_Å": {"H73": "Si49 1.50", "O85": "H87 0.97, O86 1.45", "O86": "H88 0.97, O85 1.45"}, "hirshfeld_charges_e": {"H73": -0.07, "O85": -0.15, "O86": -0.13}, "gap_eV": {"r²SCAN+rVV10": 2.07, "HSE06-D3(BJ)": 2.51}, "dipole_e_Å": -0.01}, {"state": "the saddle", "is": "a saddle", "energy_eV": 0.57, "lengths_Å": {"O85–O86": 1.82, "H73–O85": 1.23}, "imaginary_wavenumber_per_cm": 518, "stiff_vibrations_per_cm": [1414, 3734, 3759], "bonded_neighbours_Å": {"H73": "O85 1.23, Si49 1.68", "O85": "H87 0.97, H73 1.23", "O86": "H88 0.97"}, "hirshfeld_charges_e": {"H73": 0.0, "O85": -0.14, "O86": -0.25}, "gap_eV": {"r²SCAN+rVV10": 1.34, "HSE06-D3(BJ)": 1.71}, "dipole_e_Å": -0.11}, {"state": "the path's end", "is": "a minimum", "energy_eV": -4.49, "lengths_Å": {"O85–O86": 2.91, "H73–O85": 0.96}, "stiff_vibrations_per_cm": [1632, 3664, 3788, 3838], "bonded_neighbours_Å": {"H73": "O85 0.96", "O85": "H73 0.96, Si49 1.68", "O86": "H88 0.96, H87 0.97"}, "hirshfeld_charges_e": {"H73": 0.17, "O85": -0.26, "O86": -0.3}, "gap_eV": {"r²SCAN+rVV10": 2.08, "HSE06-D3(BJ)": 2.51}, "dipole_e_Å": 0.01, "other_bonds_since_the_reactants": "Si49–O85 and O86–H87 formed, and Si49–H73 and O85–H87 parted"}]}, "structures": {"about": "Positions in Å of the reacting groups and the atoms that hold them, with the vacuum along +z. The minima and saddles are r²SCAN+rVV10's. The slab is periodic in its plane, so two bonded atoms may be printed a cell apart.", "the path's start": "Si49 5.77 4.09 14.85; H73 5.77 3.22 16.07; O85 5.70 1.24 18.16; O86 5.83 -0.17 17.86; H87 5.20 1.54 17.38; H88 5.21 -0.55 18.51", "the saddle": "Si49 5.78 4.16 14.78; H73 5.95 3.14 16.10; O85 5.77 2.09 16.72; O86 5.63 0.54 17.67; H87 4.84 2.23 16.96; H88 6.42 0.72 18.20", "the path's end": "Si49 5.76 4.08 14.87; H73 5.40 3.50 17.02; O85 5.74 3.09 16.22; O86 5.70 0.67 17.84; H87 5.85 1.34 17.16; H88 6.58 0.46 18.17"}, "notes_on_the_results": {"doubts": ["By the path's end, Si49–H73 and O85–H87 parted too. The search didn't ask for that, and the energies include it."]}, "run_times": ["search for the step's paths with the learned potential PET-MAD and D3(BJ), 2 runs (88 atoms): 2,471 to 9,196 s each on 16 vCPUs (AMD EPYC, Intel Xeon).", "starts for a second search with the learned potential PET-MAD and D3(BJ), 2 runs (88 atoms): 147 to 321 s each on 8 vCPUs (AMD EPYC, Intel Xeon).", "searches for saddles and their ends with a learned potential, and not DFT, 2 runs (88 atoms): 179 to 309 s each on one shared H100.", "search for the lowest product with the learned potential PET-MAD and D3(BJ) (88 atoms): 195 s on 16 vCPUs (AMD EPYC).", "first guesses at the step's saddles with the learned potential PET-MAD and D3(BJ) (88 atoms): 233 s on 16 vCPUs (Intel Xeon).", "relaxations with a learned potential, and not DFT (85 atoms): 18 s on one shared H100.", "checks of the proposed structures with the learned potential PET-MAD and D3(BJ) (88 atoms): 32 s on 8 vCPUs (AMD EPYC).", "single points of a molecule or a capped cluster in HSE06-D3(BJ), ωB97M-V, r²SCAN+rVV10, in a triple-zeta basis, in PySCF, 4 runs (4 to 18 atoms): 19 to 148 s each on 8 vCPUs (AMD EPYC, Intel Xeon).", "CCSD(T) of a molecule or a capped cluster in a triple-zeta basis, with MP2 in a quadruple-zeta one, in PySCF, 4 runs (4 to 18 atoms): 10 to 336 s each on 8 vCPUs (AMD EPYC).", "search for open lines to the bond with the learned potential PET-MAD and D3(BJ) (88 atoms): 693 s on 16 vCPUs (AMD EPYC)."]}